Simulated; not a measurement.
{"formula": "Hg2CdZnS4", "space_group": "I-42m", "property": "relaxed structure and formation energy", "method": {"name": "r²SCAN", "program": "our DFT code", "known_error": "On compounds other than oxides and halides in our tests, it missed measured formation enthalpies by 0.06 eV per atom and volumes by 1.6% on average. Its competing phases and elements may have used one too. Put on one zero, their energies agreed within 0.13 meV per atom in nine of ten, but about one magnetic run in fifty ended in another state."}, "notes": ["A learned potential took the relaxation's first steps, and DFT finished it. No distortion of lower symmetry was looked for, except any that an order of spins or orbitals brings, so the crystal may be unstable against one.", "The values with spin–orbit coupling rest on a further run, with no atom moved. All the others leave it out.", "The hull is built from a list of measured and predicted phases of these elements, in the same method. Most of those were relaxed by a learned potential and then loosely by DFT, which in a few left the potential's cell as it was.", "Our list of phases has no other structure of this formula, so none was compared."], "caution": "Some of these results are doubtful; see the notes after them.", "values": {"formation_energy_eV_per_atom": -0.544, "energy_above_hull_meV_per_atom": 24, "cohesive_energy_eV_per_atom": 2.45, "band_gap_eV": 0.76, "gap_is_direct": true, "least_direct_gap_eV": 0.76, "density_g_per_cm3": 6.1, "volume_Å3_per_atom": 24.07, "magnetic_order": "none", "formation_energy_with_spin_orbit_eV_per_atom": -0.551, "band_gap_with_spin_orbit_eV": 0.75, "least_direct_gap_with_spin_orbit_eV": 0.75, "dimensions_of_bonding": 3, "is_polar": false, "nearest_neighbours_Å": {"Zn–S": 2.34, "Cd–S": 2.55, "Hg–S": 2.56}, "neighbours": {"Hg": "4 S at 2.56 Å [HgS₄ tetrahedron]", "Cd": "4 S at 2.55 Å [CdS₄ tetrahedron, angles 106 to 117°]", "Zn": "4 S at 2.34 Å [ZnS₄ tetrahedron]", "S": "1 Zn at 2.34 Å, 1 Cd at 2.55 Å and 2 Hg at 2.56 Å"}, "lowest_mixture_of_other_formulas": [{"formula": "HgS", "space_group": "P3_221", "share_of_atoms": 0.5, "formation_energy_eV_per_atom": -0.24, "structure_is_from": "the Materials Project"}, {"formula": "CdS", "space_group": "P6_3mc", "share_of_atoms": 0.25, "formation_energy_eV_per_atom": -0.81, "structure_is_from": "the Materials Project"}, {"formula": "ZnS", "space_group": "F-43m", "share_of_atoms": 0.25, "formation_energy_eV_per_atom": -0.982, "structure_is_from": "the Materials Project"}], "energy_above_that_mixture_meV_per_atom": 24}, "structure": {"cell": {"a": 5.783, "c": 11.514}, "sites": [["Hg", "4d", 0, 0.5, 0.25], ["Cd", "2a", 0, 0, 0], ["Zn", "2b", 0, 0, 0.5], ["S", "8i", 0.2349, 0.2349, 0.3835]], "relaxed_in": "r²SCAN", "before_relaxation": {"source": "a calculated one from the Alexandria database", "space_group": "I-42m", "cell": {"a": 5.842, "c": 11.638}, "sites": [["Hg", "4d", 0, 0.5, 0.25], ["Cd", "2a", 0, 0, 0], ["Zn", "2b", 0, 0, 0.5], ["S", "8i", 0.2351, 0.2351, 0.3836]]}}, "repeats": [{"of": "relaxation and ground state", "report": ["VASP relaxed Hg₂CdZnS₄ again in r²SCAN, from our DFT code's structure but with its own starting spins, with VASP's own PAW files and energies of the elements. Our DFT code's values are in brackets.", "It has space group I-42m, with a = 5.780 Å (5.783 Å), c = 11.510 Å (11.514 Å), and no atom shifted by more than 0.002 Å within the cell.", "Formation energy: −0.546 eV per atom (−0.544).", "Volume: 24.04 Å³ per atom (24.07).", "Gap: 0.76 eV (0.76)."], "run_times": {"this_calculation": ["The learned potential PET-OMat, finite-difference Hessian to precondition DFT's relaxation (8 atoms): 11 s on 4 vCPUs (AMD EPYC)."]}}], "notes_on_the_results": {"notes": ["The formation energy is relative to solid Hg, hcp Cd, hcp Zn and orthorhombic S₈.", "No moments survive from a start with parallel spins.", "The band gap is direct, at Γ.", "Without spin–orbit coupling, a narrow gap in r²SCAN of a compound of Sb, Te, Hg or Tl can be too wide as well as too narrow."]}, "run_times": {"relaxation_and_ground_state": ["The learned potential PET-MAD, first guess at the structure, which DFT may not use (8 atoms): 14 s on 4 vCPUs (Intel Xeon).", "Our DFT code, r²SCAN single point, 4 runs (8 atoms): from 6 s (75 k-points) to 13 s (256 k-points) on 4 vCPUs (AMD EPYC), summing to 42 s.", "Our DFT code, r²SCAN relaxation (8 atoms, 5×5×5 k-mesh, 4 steps): 12 s on 4 vCPUs (AMD EPYC).", "Our DFT code, r²SCAN single point with band energies, 2 runs (8 atoms, 147 k-points): 9 s (bands at 3 k-points) and 18 s (bands at 70 k-points) on 4 vCPUs (AMD EPYC).", "Our DFT code, r²SCAN+SOC single point with band energies (8 atoms, 75 k-points, bands at 9 k-points): 22 s on 4 vCPUs (AMD EPYC).", "Together these used 7.8 vCPU-minutes."]}}